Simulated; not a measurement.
{"formula": "Na2SnTeO6", "space_group": "P2_1/c", "property": "Seebeck coefficient against doping and temperature", "of": {"carriers": "holes"}, "method": {"name": "Boltzmann equation at a constant relaxation time, on HSE06's bands with spin–orbit coupling, as our own script fitted them to its levels and r²SCAN's", "program": "The DFT code and BoltzTraP2 26.3.1", "known_error": "In our only tests with gaps over 1 eV in r²SCAN, on three oxides and TiCoSb, whose gaps reach 2.2 eV, it fell short of all 14 measured coefficients, typically by a third."}, "notes": ["BoltzTraP2 interpolated the bands from 203 k-points that symmetry leaves distinct, and misses further points near the edges by about 1 meV.", "Each mass is that of one parabolic band with as many holes and the same conductivity or Seebeck coefficient.", "The values without an axis are for grains of all orientations side by side. In so low a symmetry the axes are the conductivity's principal ones, which are found anew at each doping and temperature.", "While one sign of carrier conducts, the coefficient depends on how the relaxation time changes with energy, and not on its length. The second set of values has scattering in proportion to the density of states, which in doped crystals missed measurements by more, nearly always falling short, and sometimes had the wrong sign.", "Doping only moves the Fermi level in the static crystal's bands, which is crude at 10²¹ per cm³. Phonon drag and polarons are left out, and whether the crystal can be so doped or so heated isn't calculated.", "The remaining notes are on the crystal's structure and ground state.", "A real form can lie above another if it is made at high pressure or temperature. DFT can also misrank two forms, as r²SCAN puts rutile above anatase, and hcp Co above bcc.", "The gap of an oxide of Zn, Cd, In or tetravalent Sn in r²SCAN is often half the real one."], "caution": "Some of these results are doubtful; see the notes after them.", "structure": {"cell": {"a": 5.405, "b": 5.483, "c": 9.41, "beta": 125.07}, "sites": [["Na", "4e", 0.2406, 0.0409, 0.7498], ["Sn", "2a", 0, 0, 0], ["Te", "2d", 0.5, 0, 0.5], ["O", "4e", 0.1664, 0.1966, 0.4547], ["O", "4e", 0.2601, 0.7131, 0.4526], ["O", "4e", 0.3487, 0.0251, 0.2589]], "relaxed_in": "r²SCAN", "starting_structure": "a measured one from the Crystallography Open Database"}, "values": {"net_doping_per_cm3": [1e+18, 1e+19, 1e+20, 1e+21], "seebeck_coefficient_microvolt_per_K": {"300 K": [762, 564, 368, 184], "600 K": [837, 639, 441, 244], "900 K": [867, 669, 470, 272]}, "seebeck_coefficient_with_scattering_by_density_of_states_microvolt_per_K": {"300 K": [679, 482, 289, 122], "600 K": [783, 584, 387, 197], "900 K": [832, 634, 435, 240]}, "seebeck_coefficient_by_axis_microvolt_per_K": {"best conducting": {"300 K": [757, 559, 362, 180], "600 K": [835, 637, 439, 243], "900 K": [864, 665, 467, 268]}, "second": {"300 K": [766, 568, 371, 185], "600 K": [840, 642, 443, 246], "900 K": [871, 673, 475, 276]}, "third": {"300 K": [768, 570, 374, 191], "600 K": [838, 640, 441, 244], "900 K": [868, 670, 472, 273]}}, "conductivity_over_relaxation_time_1e18_per_ohm_m_s": {"300 K": [0.0064, 0.064, 0.64, 6.4], "600 K": [0.0054, 0.054, 0.54, 5.2], "900 K": [0.0043, 0.043, 0.43, 4.2]}, "conductivity_over_relaxation_time_by_axis_1e18_per_ohm_m_s": {"best conducting": {"300 K": [0.0087, 0.087, 0.87, 8.4], "600 K": [0.0071, 0.071, 0.71, 6.9], "900 K": [0.0056, 0.056, 0.56, 5.4]}, "second": {"300 K": [0.0057, 0.057, 0.57, 5.7], "600 K": [0.0049, 0.049, 0.49, 4.8], "900 K": [0.004, 0.04, 0.4, 3.9]}, "third": {"300 K": [0.0049, 0.049, 0.49, 5.0], "600 K": [0.0043, 0.043, 0.42, 4.1], "900 K": [0.0034, 0.034, 0.34, 3.3]}}, "fermi_level_below_the_valence_band_top_eV": {"300 K": [-0.16, -0.1, -0.03, 0.04], "600 K": [-0.38, -0.26, -0.14, -0.01], "900 K": [-0.62, -0.44, -0.27, -0.08]}, "conductivity_mass_in_electron_masses": {"300 K": [4.4, 4.4, 4.4, 4.4], "600 K": [5.2, 5.2, 5.2, 5.4], "900 K": [6.5, 6.5, 6.5, 6.7]}, "seebeck_mass_in_electron_masses": {"300 K": [8.0, 8.0, 8.1, 8.4], "600 K": [7.2, 7.2, 7.2, 7.0], "900 K": [6.0, 6.0, 6.0, 5.8]}, "highest_power_factor_over_relaxation_time_1e10_W_per_m_K2_s": {"300 K": 22, "600 K": 31, "900 K": 31}, "doping_at_that_power_factor_per_cm3": {"300 K": 1e+21, "600 K": 1e+21, "900 K": 1e+21}, "seebeck_coefficient_at_that_power_factor_microvolt_per_K": {"300 K": 184, "600 K": 244, "900 K": 272}, "gap_of_these_bands_eV": 3.0}, "ground_state": {"method": "r²SCAN", "program": "dft", "energy_above_hull_meV_per_atom": 43, "magnetic_order": "none"}, "notes_on_the_results": {"notes": ["The bands are r²SCAN's, corrected by a fit to HSE06's own levels at 38 k-points. Near the edges the fit misses a point that is left out of it by about 4 meV, on average.", "The bands have a gap of 3.00 eV, against a gap of 2.08 eV in r²SCAN with spin–orbit coupling.", "Within 0.3 eV of their top, the valence bands have maxima at Γ (one valley), at Γ (one valley, 0.02 eV lower), at Γ (one valley, 0.08 eV lower) and at the zone-boundary point k = (0.5, 0.5, −0.5) (one valley, shared by 2 bands, 0.09 eV lower). Here k is in the reciprocal axes of the conventional cell. Valleys with a barrier of under 15 meV between them count as one.", "The highest power factor is sought among the dopings of 10¹⁷ to 10²¹ per cm³ that give the coefficient the carriers' own sign, and leave the Fermi level within 0.5 eV of the gap. At 300, 600 and 900 K it is still rising at one of those limits.", "The remaining notes are on the crystal's structure and ground state.", "The crystal lies 43 meV per atom above another structure of this formula, one from our own calculations in space group R3."]}, "run_times": {"this_property": ["r²SCAN+SOC single point with band energies, 6 runs (20 atoms, 36 k-points): from 13 s (bands at 8 k-points) to 34 s (bands at 57 k-points) on 16 vCPUs (AMD EPYC), summing to 2.4 min.", "Gaussian-process model of a hybrid's correction to the bands, 3 runs: 2 s each on 4 vCPUs (AMD EPYC), summing to 6 s.", "HSE06+SOC single point with band energies, 3 runs (20 atoms, 18 k-points, light settings): from 1.7 min (bands at 12 k-points) to 1.8 min (bands at 9 k-points) on 16 vCPUs (AMD EPYC), summing to 5.3 min.", "BoltzTraP2, band interpolation and Boltzmann transport (20 atoms, 15 bands, 203 irreducible k-points): 6 s on 4 vCPUs (AMD EPYC).", "BoltzTraP2, band interpolation and search for valleys (20 atoms, 15 bands, 203 irreducible k-points): 3 s on 4 vCPUs (AMD EPYC).", "Together these used 2.1 vCPU-hours."]}}